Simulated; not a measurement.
{"material": "amorphous Hf₀.₉Al₀.₁O₁.₁₉N₀.₅₁ on monolayer MoS₂", "family": "amorphous insulators on monolayer channels", "design": {"channel": "MoS2", "host": "Hf", "guest": "Al", "share": 0.1, "nitrogen": 0.3}, "what": "one periodic stack of amorphous Hf₀.₉Al₀.₁O₁.₁₉N₀.₅₁ and monolayer MoS₂, with two interfaces", "formula": "Al4Hf37Mo12H8N22O51S24", "method": "A stack is periodic, with one perfect trigonal prismatic sheet of 12 formula units between the two faces of a film of the insulator. The film was melted and quenched alone by the learned potential PET-MAD, with every mass set to 25 u, and four hydrogens on each face, which extra anions balance (two H₂O in an oxide). Restraints kept it within 21 Å, the anions apart, and each hydrogen on an anion near its face. That potential, with D3's dispersion, laid the sheet on the film and set the stack's height. Then r²SCAN+rVV10 relaxed its atoms for up to about eight steps at Γ, and r²SCAN at one other k-point lined up the sheet and the film's middle by the potentials at their atoms. The insulator's edges are medians over 6 cells of the glass alone, which PET-MAD quenched and r²SCAN relaxed. They are from PBE0 with 1/ε∞ of exact exchange, in one snapshot of PET-MAD's zero-point and 300 K vibrations. The sheet is cut from the 2H crystal, as r²SCAN+rVV10 relaxes that. Its edges are the free sheet's in HSE06, each moved as spin–orbit coupling moves r²SCAN's. The code is our DFT code, but for the crystal, the spin–orbit shifts and the glass's ε∞, which are VASP's.", "check_against_measurements": {"summary": "This method failed its check, against 20 barriers for holes by photoemission on MoS₂ and WS₂ of one or more layers. A change of insulator was 1.31 eV off (root mean square), where 0.5 was allowed and predicting no change gives 1.28. The values were 1.0 eV off, and the worst, one each of TiO₂ and ZnO, 2.5 eV. Three changes of channel on silica were 0.95 eV off, against 0.57. Six conduction edges by internal photoemission were from 0.4 eV too low to 1.4 eV too high. These figures are from before hydrogen was tethered to the anions in the melt. The channel's gap, which the barrier for electrons subtracts, is unchecked, as are the density, the permittivity and the bonds.", "properties": {}}, "caveats": ["The barriers rest on the dipoles of the film's faces, which the potential and the assumed amount of hydrogen set, and the standard errors leave that out. The potential feels no long-range field, and nothing keeps a film unpolarised. So a stack's barriers are for the film's middle, between faces whose own can differ by 2 eV. An insulator that is grown on a sheet may meet it quite differently, and its screening of the sheet's gap isn't included.", "A stack has a gap if r²SCAN gives it over 0.3 eV at its one k-point. The others are averaged in, and the mean is unsound if they are the majority.", "By our own rule, a cell is partly crystallised if its cations' strongest Bragg peak is over half a perfect crystal's. Glassy ones have 0.15 to 0.4 of it, and some lie between.", "The hybrid's gaps of these glasses can miss those of real films by about 2 eV either way. Silica's is 9.9 eV against a measured 8.9 (Afanas'ev and Stesmans, 2000).", "The quick quench leaves defects in some films, such as molecules of water, or silicon with under four anions."], "against_photoemission": "This very pair wasn't compared. In the check's HfO₂ on multilayer MoS₂, the barrier for holes is 0.19 eV above the median of 2 series of measurements (whose values span 0.2 eV). Nitrogen moves the valence edge, and this design may miss by another amount.", "this_stack": {"electron_barrier_ev": 2.119, "hole_barrier_ev": 0.171, "r2scan_gap_at_one_k_point_ev": 1.61}, "mean_of_all_stacks": {"electron_barrier_ev": 1.854, "hole_barrier_ev": 0.437, "percent_with_a_gap": 100.0}, "partly_crystallised": false, "strongest_bragg_peak_of_the_cations": 0.261, "closest_pair_across_without_hydrogen": {"atoms": "S–O", "angstrom": 3.02}, "hydrogens_on_no_anion": 0, "oxygens_with_two_or_more_hydrogens": 0, "quench_ps": 13.8, "structure_from_learned_potential": {"lattice_angstrom": [[11.0, 0.0, 0.0], [-5.5, 9.526, 0.0], [0.0, 0.0, 23.446]], "sites_fractional": [["Mo", 0.183, 0.6731, 0.07], ["S", 0.849, 0.3392, 0.0036], ["S", 0.85, 0.3402, 0.1364], ["Mo", 0.3531, 0.0066, 0.0719], ["S", 0.0165, 0.6738, 0.004], ["S", 0.0156, 0.6716, 0.1367], ["Mo", 0.1837, 0.1742, 0.0709], ["S", 0.8511, 0.8402, 0.0039], ["S", 0.8487, 0.8396, 0.1367], ["Mo", 0.351, 0.5067, 0.069], ["S", 0.0169, 0.1733, 0.004], ["S", 0.0151, 0.1737, 0.1363], ["Mo", 0.5171, 0.8395, 0.0699], ["S", 0.1825, 0.5065, 0.003], ["S", 0.1839, 0.5064, 0.1351], ["Mo", 0.5168, 0.3393, 0.0704], ["S", 0.1867, 0.0058, 0.0075], ["S", 0.1833, 0.006, 0.1372], ["Mo", 0.6838, 0.6731, 0.0698], ["S", 0.3499, 0.3383, 0.0035], ["S", 0.3518, 0.3429, 0.136], ["Mo", 0.8497, 0.0065, 0.0701], ["S", 0.5183, 0.6738, 0.003], ["S", 0.5175, 0.6731, 0.1357], ["Mo", 0.6828, 0.1733, 0.0705], ["S", 0.3501, 0.8402, 0.0038], ["S", 0.3505, 0.8372, 0.1372], ["Mo", 0.8494, 0.5059, 0.0701], ["S", 0.5161, 0.1723, 0.0048], ["S", 0.5182, 0.1748, 0.1375], ["Mo", 0.0154, 0.8383, 0.0711], ["S", 0.6826, 0.5056, 0.0038], ["S", 0.6831, 0.5069, 0.1366], ["Mo", 0.0156, 0.3394, 0.0696], ["S", 0.6835, 0.0073, 0.0038], ["S", 0.6831, 0.0067, 0.1367], ["O", 0.6967, 0.7998, 0.5994], ["O", 0.1773, 0.8592, 0.8412], ["Hf", 0.6599, 0.4615, 0.3229], ["O", 0.3595, 0.5773, 0.2618], ["O", 0.0735, 0.561, 0.4819], ["Hf", 0.7034, 0.4168, 0.5629], ["O", 0.6392, 0.0953, 0.7066], ["Hf", 0.4201, 0.2173, 0.7819], ["O", 0.2909, 0.6922, 0.3618], ["O", 0.8105, 0.419, 0.7083], ["Hf", 0.7559, 0.0118, 0.661], ["O", 0.8327, 0.8927, 0.6962], ["Hf", 0.0148, 0.7287, 0.3142], ["Hf", 0.1417, 0.9918, 0.4533], ["N", 0.6275, 0.4922, 0.6282], ["Hf", 0.2412, 0.5546, 0.5937], ["N", 0.8593, 0.0823, 0.5798], ["O", 0.847, 0.533, 0.2855], ["Hf", 0.8795, 0.4309, 0.443], ["O", 0.6231, 0.8621, 0.3808], ["Hf", 0.3991, 0.3908, 0.6393], ["N", 0.4075, 0.5806, 0.6433], ["O", 0.2086, 0.1994, 0.2502], ["O", 0.0378, 0.8166, 0.6731], ["O", 0.9013, 0.5184, 0.6047], ["Hf", 0.3573, 0.8755, 0.5421], ["O", 0.1996, 0.3237, 0.3653], ["O", 0.856, 0.8156, 0.8162], ["Hf", 0.1318, 0.9732, 0.6044], ["Hf", 0.6419, 0.0495, 0.3328], ["Hf", 0.5157, 0.2028, 0.4467], ["N", 0.6787, 0.3907, 0.3991], ["Hf", 0.3397, 0.358, 0.481], ["N", 0.2205, 0.5017, 0.8291], ["O", 0.7552, 0.2854, 0.4996], ["Hf", 0.8077, 0.8562, 0.372], ["N", 0.5522, 0.8074, 0.703], ["O", 0.9594, 0.5411, 0.8703], ["Hf", 0.695, 0.7723, 0.765], ["Al", 0.3566, 0.4492, 0.8147], ["Hf", 0.1252, 0.2011, 0.7213], ["O", 0.1147, 0.2868, 0.4794], ["O", 0.379, 0.8098, 0.4601], ["Al", 0.525, 0.7689, 0.6182], ["Hf", 0.9529, 0.3922, 0.6614], ["Hf", 0.8058, 0.7232, 0.6447], ["O", 0.5032, 0.0681, 0.5076], ["N", 0.0566, 0.3717, 0.2685], ["O", 0.7201, 0.2346, 0.2915], ["O", 0.9997, 0.1177, 0.7953], ["N", 0.2983, 0.3859, 0.564], ["Al", 0.6556, 0.4381, 0.7035], ["N", 0.1735, 0.8463, 0.4979], ["Hf", 0.0236, 0.2064, 0.4056], ["Hf", 0.6933, 0.1006, 0.5419], ["O", 0.7272, 0.6239, 0.7242], ["Hf", 0.0137, 0.6723, 0.5441], ["O", 0.5307, 0.0835, 0.3865], ["N", 0.1545, 0.542, 0.6824], ["O", 0.4855, 0.2633, 0.6926], ["O", 0.0434, 0.3815, 0.5871], ["O", 0.4992, 0.619, 0.7935], ["Hf", 0.8525, 0.9132, 0.5264], ["Hf", 0.8327, 0.4416, 0.7947], ["O", 0.4629, 0.3706, 0.2907], ["O", 0.9165, 0.835, 0.309], ["O", 0.9974, 0.5736, 0.3732], ["N", 0.5386, 0.3774, 0.5044], ["Hf", 0.1709, 0.747, 0.6884], ["N", 0.8965, 0.2856, 0.3909], ["N", 0.8272, 0.5622, 0.4956], ["O", 0.0279, 0.616, 0.7669], ["Hf", 0.0495, 0.968, 0.8225], ["O", 0.5078, 0.9185, 0.2787], ["O", 0.1256, 0.849, 0.3844], ["Hf", 0.5332, 0.7656, 0.4546], ["Hf", 0.2459, 0.3773, 0.2853], ["O", 0.2058, 0.0861, 0.7619], ["N", 0.9294, 0.7963, 0.572], ["Al", 0.8556, 0.1418, 0.7782], ["Hf", 0.9081, 0.3823, 0.3144], ["N", 0.199, 0.7299, 0.6], ["O", 0.8423, 0.0413, 0.3254], ["N", 0.3184, 0.1756, 0.4409], ["O", 0.6788, 0.2425, 0.6052], ["O", 0.3799, 0.3171, 0.8414], ["N", 0.5563, 0.9587, 0.6049], ["O", 0.3336, 0.0315, 0.5933], ["O", 0.679, 0.9417, 0.495], ["Hf", 0.1852, 0.7218, 0.4244], ["Hf", 0.0834, 0.2189, 0.5681], ["Hf", 0.5098, 0.9411, 0.759], ["N", 0.9242, 0.201, 0.7006], ["Hf", 0.3561, 0.6023, 0.7246], ["Hf", 0.6623, 0.5453, 0.4503], ["O", 0.3161, 0.75, 0.7709], ["O", 0.7027, 0.9713, 0.7909], ["O", 0.4198, 0.7155, 0.5496], ["Hf", 0.1575, 0.6566, 0.8292], ["O", 0.0819, 0.0451, 0.8971], ["N", 0.0799, 0.0458, 0.5316], ["N", 0.312, 0.3859, 0.7313], ["O", 0.462, 0.5527, 0.4478], ["O", 0.4501, 0.0624, 0.806], ["O", 0.6311, 0.3858, 0.7829], ["O", 0.69, 0.6296, 0.3635], ["O", 0.8445, 0.2787, 0.81], ["O", 0.355, 0.9324, 0.6976], ["O", 0.165, 0.7525, 0.2637], ["Hf", 0.3342, 0.736, 0.2824], ["O", 0.7293, 0.7561, 0.4628], ["N", 0.1656, 0.161, 0.6409], ["Hf", 0.5001, 0.0957, 0.6473], ["N", 0.9581, 0.9946, 0.4271], ["H", 0.8939, 0.0587, 0.2902], ["H", 0.0479, 0.385, 0.2259], ["H", 0.4178, 0.2816, 0.2704], ["H", 0.168, 0.1434, 0.2168], ["H", 0.2753, 0.934, 0.8343], ["H", 0.937, 0.4971, 0.9075], ["H", 0.1284, 0.4089, 0.8361], ["H", 0.1372, 0.0389, 0.9277]]}, "structure_after_r2scan": {"lattice_angstrom": [[11.0, 0.0, 0.0], [-5.5, 9.526, 0.0], [0.0, 0.0, 23.446]], "sites_fractional": [["Mo", 0.2169, 0.6936, 0.0745], ["S", 0.8837, 0.3603, 0.0078], ["S", 0.8844, 0.3606, 0.1412], ["Mo", 0.3843, 0.0268, 0.0753], ["S", 0.0507, 0.6938, 0.0075], ["S", 0.05, 0.694, 0.141], ["Mo", 0.2179, 0.1938, 0.0743], ["S", 0.8837, 0.8596, 0.0073], ["S", 0.884, 0.8606, 0.1408], ["Mo", 0.3844, 0.5275, 0.074], ["S", 0.0511, 0.1942, 0.0077], ["S", 0.05, 0.1926, 0.1404], ["Mo", 0.5509, 0.8601, 0.0745], ["S", 0.2173, 0.5276, 0.0075], ["S", 0.2176, 0.5272, 0.1407], ["Mo", 0.5508, 0.3603, 0.0745], ["S", 0.2194, 0.027, 0.0083], ["S", 0.2166, 0.0267, 0.1414], ["Mo", 0.7175, 0.6937, 0.0743], ["S", 0.3845, 0.3604, 0.0075], ["S", 0.3843, 0.3613, 0.1406], ["Mo", 0.8837, 0.0265, 0.0738], ["S", 0.5512, 0.6942, 0.0075], ["S", 0.5511, 0.6935, 0.141], ["Mo", 0.7172, 0.1934, 0.0747], ["S", 0.384, 0.8606, 0.0082], ["S", 0.3839, 0.8588, 0.1415], ["Mo", 0.884, 0.5273, 0.0744], ["S", 0.5502, 0.1929, 0.0082], ["S", 0.5512, 0.1941, 0.1417], ["Mo", 0.0506, 0.8605, 0.0741], ["S", 0.7172, 0.5267, 0.0077], ["S", 0.7173, 0.5271, 0.1412], ["Mo", 0.0509, 0.3606, 0.0742], ["S", 0.7168, 0.0269, 0.0077], ["S", 0.7179, 0.0268, 0.1412], ["O", 0.6733, 0.7828, 0.5991], ["O", 0.1528, 0.8439, 0.8386], ["Hf", 0.679, 0.4493, 0.3176], ["O", 0.3826, 0.5938, 0.2681], ["O", 0.0656, 0.5524, 0.483], ["Hf", 0.6868, 0.4089, 0.5604], ["O", 0.6169, 0.0818, 0.7063], ["Hf", 0.394, 0.2034, 0.7806], ["O", 0.3362, 0.7097, 0.3729], ["O", 0.7848, 0.403, 0.7071], ["Hf", 0.7345, 0.9985, 0.6598], ["O", 0.8077, 0.8769, 0.696], ["Hf", 0.0327, 0.7361, 0.3127], ["Hf", 0.1328, 0.9869, 0.4513], ["N", 0.6071, 0.4776, 0.6266], ["Hf", 0.2174, 0.5404, 0.594], ["N", 0.838, 0.0677, 0.5788], ["O", 0.8742, 0.546, 0.2825], ["Hf", 0.8715, 0.4213, 0.4425], ["O", 0.6361, 0.8759, 0.3691], ["Hf", 0.3773, 0.3756, 0.6342], ["N", 0.3814, 0.5587, 0.6439], ["O", 0.2352, 0.2159, 0.2539], ["O", 0.0173, 0.8093, 0.6731], ["O", 0.8812, 0.5052, 0.6031], ["Hf", 0.3442, 0.8679, 0.5456], ["O", 0.2304, 0.3484, 0.3744], ["O", 0.8356, 0.8071, 0.8168], ["Hf", 0.1113, 0.9621, 0.6024], ["Hf", 0.664, 0.0788, 0.3319], ["Hf", 0.5088, 0.1999, 0.4467], ["N", 0.6797, 0.3886, 0.3975], ["Hf", 0.3326, 0.3609, 0.4737], ["N", 0.197, 0.4888, 0.8264], ["O", 0.7437, 0.2762, 0.497], ["Hf", 0.8177, 0.8603, 0.3602], ["N", 0.5249, 0.7888, 0.7027], ["O", 0.9341, 0.5253, 0.869], ["Hf", 0.6706, 0.7582, 0.7652], ["Al", 0.3313, 0.4322, 0.8142], ["Hf", 0.1016, 0.184, 0.7192], ["O", 0.095, 0.2714, 0.4748], ["O", 0.3746, 0.8073, 0.4668], ["Al", 0.5015, 0.7517, 0.6196], ["Hf", 0.9287, 0.377, 0.66], ["Hf", 0.7856, 0.7091, 0.6452], ["O", 0.486, 0.0639, 0.5081], ["N", 0.0753, 0.3577, 0.2758], ["O", 0.726, 0.2726, 0.2931], ["O", 0.9784, 0.1068, 0.7957], ["N", 0.2792, 0.3757, 0.5584], ["Al", 0.6307, 0.4234, 0.7026], ["N", 0.159, 0.8355, 0.4978], ["Hf", 0.0301, 0.2083, 0.3972], ["Hf", 0.6755, 0.0883, 0.5396], ["O", 0.7013, 0.608, 0.7244], ["Hf", 0.9974, 0.6626, 0.5437], ["O", 0.5409, 0.0842, 0.3883], ["N", 0.1301, 0.5279, 0.6816], ["O", 0.4622, 0.2497, 0.692], ["O", 0.0204, 0.3634, 0.5867], ["O", 0.4755, 0.6031, 0.7941], ["Hf", 0.8213, 0.891, 0.5281], ["Hf", 0.8062, 0.4261, 0.7933], ["O", 0.4789, 0.3782, 0.2888], ["O", 0.9408, 0.8459, 0.3003], ["O", 0.0161, 0.5705, 0.3718], ["N", 0.5295, 0.3795, 0.4986], ["Hf", 0.1491, 0.7376, 0.6882], ["N", 0.8876, 0.2759, 0.3845], ["N", 0.8185, 0.555, 0.4917], ["O", 0.0002, 0.6006, 0.7649], ["Hf", 0.0279, 0.9586, 0.8239], ["O", 0.5278, 0.9483, 0.2769], ["O", 0.1319, 0.8455, 0.385], ["Hf", 0.5235, 0.7696, 0.4368], ["Hf", 0.279, 0.3948, 0.2939], ["O", 0.1787, 0.0676, 0.7612], ["N", 0.9057, 0.7791, 0.5726], ["Al", 0.8325, 0.1277, 0.7776], ["Hf", 0.933, 0.3979, 0.3134], ["N", 0.1759, 0.7212, 0.6015], ["O", 0.8464, 0.0446, 0.3134], ["N", 0.3099, 0.1708, 0.4403], ["O", 0.6594, 0.2329, 0.6026], ["O", 0.3486, 0.2963, 0.8425], ["N", 0.5396, 0.9497, 0.6042], ["O", 0.3156, 0.0255, 0.5939], ["O", 0.6567, 0.9287, 0.4913], ["Hf", 0.1857, 0.7182, 0.4288], ["Hf", 0.0644, 0.2068, 0.5618], ["Hf", 0.4848, 0.9264, 0.7578], ["N", 0.9008, 0.1855, 0.7001], ["Hf", 0.3287, 0.5828, 0.7249], ["Hf", 0.662, 0.5492, 0.4436], ["O", 0.2897, 0.7359, 0.7691], ["O", 0.679, 0.9566, 0.7896], ["O", 0.3901, 0.7028, 0.5565], ["Hf", 0.1309, 0.6423, 0.8263], ["O", 0.0713, 0.0331, 0.9008], ["N", 0.0468, 0.0232, 0.528], ["N", 0.2873, 0.3656, 0.7327], ["O", 0.4641, 0.5601, 0.4421], ["O", 0.4242, 0.0489, 0.8046], ["O", 0.6044, 0.3699, 0.7827], ["O", 0.7134, 0.6305, 0.3556], ["O", 0.8206, 0.265, 0.809], ["O", 0.3363, 0.9211, 0.6959], ["O", 0.1949, 0.755, 0.2705], ["Hf", 0.3702, 0.7583, 0.2918], ["O", 0.7314, 0.7643, 0.453], ["N", 0.1462, 0.1521, 0.6369], ["Hf", 0.484, 0.0884, 0.6468], ["N", 0.9722, 0.0022, 0.4103], ["H", 0.909, 0.0815, 0.2813], ["H", 0.0595, 0.344, 0.2326], ["H", 0.4268, 0.2858, 0.2708], ["H", 0.1484, 0.134, 0.2436], ["H", 0.2511, 0.919, 0.8323], ["H", 0.9152, 0.4709, 0.9037], ["H", 0.1031, 0.3961, 0.8308], ["H", 0.1529, 0.1247, 0.9069]]}, "definitions": "The barrier for holes is the channel's valence edge less the insulator's, and that for electrons is the insulator's conduction edge less the channel's. By our own rule, the glass's valence edge passes over one filled level for every 20 anions, which in oxides usually puts it 0.2 to 0.7 eV under the highest, and with nitrogen can put it further. Its conduction edge passes over up to as many empty levels that are spread over fewer than ten atoms.", "run_times": ["r²SCAN and HSE06 on the channel in our DFT code, 2 runs (3 to 12 atoms): 8 to 30 s each on 16 vCPUs (AMD EPYC, Intel Xeon).", "melt, quench and vibrations of the glass with PET-MAD, 6 runs (105 atoms): 884 to 3,028 s each on 4 vCPUs (AMD EPYC, Intel Xeon).", "r²SCAN relaxation of the glass in our DFT code, 6 runs (105 atoms): 165 to 512 s each on 16 vCPUs (AMD EPYC, Intel Xeon).", "levels of the glass in our DFT code, once with HSE06 and twice with dielectric-dependent PBE0, 6 runs (105 atoms): 536 to 952 s each on 16 vCPUs (AMD EPYC, Intel Xeon).", "melt and quench of the film with PET-MAD, 16 runs (122 atoms): 1,009 to 1,799 s each on 4 vCPUs (AMD EPYC, Intel Xeon).", "relaxation of the sheet on the film with PET-MAD and D3, 16 runs (158 atoms): 444 to 797 s each on 4 vCPUs (AMD EPYC).", "r²SCAN+rVV10 relaxation of the stack in our DFT code, 16 runs (158 atoms): 113 to 190 s each on 16 vCPUs (AMD EPYC, Intel Xeon)."]}